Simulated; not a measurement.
{"formula": "Sr5Ca6La", "space_group": "Immm", "property": "magnetic ground state among collinear orders", "method": {"name": "r²SCAN", "program": "dft", "known_error": "On metals with no moment on V to Ni or in an f shell in our tests, it told rightly whether a magnet has a net moment or is an antiferromagnet in 4 of 7, gave moments to 7 of 18 that have no magnetic order, and made weak magnets' moments several times too large. Its competing phases and elements may have used any of our builds. Put on one zero, their energies agreed within 0.13 meV per atom in nine of ten, but about one magnetic run in fifty ended in another state."}, "notes": ["The moments are spins alone, and a site's is that within a sphere whose radius is about 0.4 of its atom's shortest bond.", "A label such as Sr3 counts that element's sites, in the structure's order.", "r²SCAN can give a metal moments that are too large, or that the real one lacks, and can choose the wrong order."], "caution": "Some of these results are doubtful; see the notes after them.", "structure": {"cell": {"a": 6.413, "b": 9.272, "c": 19.377}, "sites": [["Sr", "2a", 0, 0, 0], ["Sr", "4i", 0, 0, 0.3308], ["Sr", "4j", 0.5, 0, 0.1653], ["Ca", "4h", 0, 0.2316, 0.5], ["Ca", "8l", 0, 0.2617, 0.1613], ["La", "2d", 0.5, 0, 0.5]], "relaxed_in": "r²SCAN", "starting_structure": "a calculated one from the Alexandria database"}, "values": {"magnetic_order": "antiferromagnetic", "kind_of_order_is_decided_in_this_method": true, "net_moment_μB_per_formula_unit": 0.0, "site_moments_μB": {"Sr3": [0.04, -0.04], "Ca2": [0.09, -0.09], "La": [0.91, -0.91]}}, "ground_state": {"method": "r²SCAN", "program": "dft", "energy_above_hull_meV_per_atom": 43}, "notes_on_the_results": {"notes": ["By their coarse meshes of k-points, the list's energies can be several meV off.", "The crystal's relaxation moved far from the starting structure.", "Spins are opposed in all of the La–La pairs at 6.41 Å and in none at 9.27 Å. The spins form alternating (101) layers, 6.1 Å apart.", "This is the lowest state found from 15 collinear starts. The list's distances and energies, per La, are from rougher runs with fewer k-points, on one structure close to the final one. With the two compared states relaxed and with the full k-points, this state lies 14.1 meV per La below parallel spins. The order that is lowest in the list ends 9.9 meV per La above this one.", "In its magnetic order, a distortion strains the crystal by up to 0.8% and shifts atoms by up to 0.06 Å, which is averaged out in the structure that is given."]}}